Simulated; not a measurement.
{"material": "Mo₃Si on O-terminated diamond(110)", "family": "contacts to diamond", "design": {"semiconductor": "diamond", "face": "(110)", "contact": "Mo3Si", "termination": "O"}, "name": "Mo₃Si on O-terminated diamond(110)", "semiconductor": "diamond", "semiconductor_face": "(110)", "contact": "Mo3Si", "contact_structure": "A15", "contact_space_group": "Pm-3n", "spin": "none, so any magnetic order is left out", "terminating_element": "O", "segregated_element": null, "method": "Periodic cells of alternating semiconductor and contact, each with two interfaces and its own orientation of the contact, which takes the strain. The learned potential PET-MAD chose each cell's endings and arrangement. Our DFT code then relaxed all but the semiconductor's middle in r²SCAN (PAW, 480 eV). A barrier joins r²SCAN's Fermi level to the bulk's HSE06 band edges through the electrostatic potential in that middle, with spin–orbit coupling in the valence edge. It and the interface energy are means of the cell's two interfaces. The interface energy is against the bulk semiconductor and the strained contact, whose strain energy is the learned potential's, at the chemical potentials given, which are in the middle of any range that is left free, and against the pure element for any added atoms. That with no reservoir has each cell at the potentials that favour it least, of those that the two crystals allow. A relaxation has settled once its forces are under 0.12 eV/Å and the next step promises under 0.03 eV, or once they are under 0.35 eV/Å and two steps have gained under 0.03 eV.", "check_against_measurements": {"summary": "This method failed its comparison with measurements on such contacts. Against published hole barriers of 38 contacts on bare or terminated diamond, it was 0.62 eV off (root mean square), and 0.31 eV too high on average. The difference between two contacts or terminations was 0.66 eV off, which ties with the 0.67 eV of predicting none. Compounds and interface energies are unchecked. That comparison came before terminated faces were made to keep their order, and a rerun of most of those cases was no better. The calculated gap is 5.30 eV, against a measured 5.47 (as quoted by Baumann and Nemanich, Journal of Applied Physics 83, 2072, 1998). So these values are this method's, and aren't known to be a real contact's.", "properties": {}}, "notes": ["with one cell, the barrier is that of the arrangement found, and another search could give a different one", "the interface energy includes the added atoms' binding, against their own gas or crystal, so it can be negative", "every interface is clean and at 0 K; the search lets the outer 3 to 4 Å of each crystal mix, which for a reactive metal can take up most or all of the contact, as that may be only 11 Å thick", "the search is short and can miss the lowest arrangement, and the barriers have no image lowering or band bending", "the k-mesh is shifted to leave out the zone's centre, so states at a band's very edge aren't sampled; a negative barrier means that the Fermi level lies in the band, and its size is rough", "VASP supplied the band edges' small steps from the k-mesh to the true extrema, and the spin–orbit shift", "each face has one terminating atom for each of its outer atoms, and the search favoured arrangements that keep that layer on it under the contact"], "caution": "Some of these results are doubtful; see the notes after them.", "electron_barrier_eV": 2.94, "hole_barrier_eV": 2.36, "hse06_band_gap_eV": 5.3, "interface_energy_J_per_m2": -2.16, "interface_energy_with_no_reservoir_J_per_m2": -1.86, "values_are": "means over the cells", "cells_without_a_result": 0, "barrier_standard_error_eV": 0.52, "barrier_standard_error_is": "from the 0.52 eV by which such a contact's cells usually scatter", "chemical_potentials_against_the_elements_eV": {"C": 0.0, "Mo": -0.22, "Si": -0.66}, "cells": [{"contact_face": "(110)", "contact_strains_percent": [3.1, 3.1], "area_angstrom2": 35.9, "formula": "C112Mo24O16Si10", "electron_barrier_eV": 2.94, "hole_barrier_eV": 2.36, "interface_energy_J_per_m2": -2.16, "k_mesh": [6, 4, 1], "largest_force_eV_per_angstrom": 0.343, "relaxation_settled": true, "thickest_mixed_layer_angstrom": 0.0, "contact_atoms": 34, "contact_atoms_over_3.6_angstrom_from_the_semiconductors": 26, "structure_from_the_learned_potential": {"lattice_angstrom": [[5.035, 0.0, 0.0], [0.0, 7.121, 0.0], [-0.009, -0.834, 34.203]], "species": ["Mo", "Mo", "Mo", "Mo", "Mo", "Mo", "O", "Si", "Si", "O", "O", "O", "O", "O", "O", "O", "C", "C", "C", "C", "C", "C", "C", "C", "C", "C", "C", "C", "C", "C", "C", "C", "C", "C", "C", "C", "C", "C", "C", "C", "C", "C", "C", "C", "C", "C", "C", "C", "C", "C", "C", "C", "C", "C", "C", "C", "C", "C", "C", "C", "C", "C", "C", "C", "C", "C", "C", "C", "C", "C", "C", "C", "C", "C", "C", "C", "C", "C", "C", "C", "C", "C", "C", "C", "C", "C", "C", "C", "C", "C", "C", "C", "C", "C", "C", "C", "C", "C", "C", "C", "C", "C", "C", "C", "C", "C", "C", "C", "C", "C", "C", "C", "C", "C", "C", "C", "C", "C", "C", "C", "C", "C", "C", "C", "C", "C", "C", "C", "O", "O", "O", "O", "O", "O", "O", "Si", "Si", "O", "Mo", "Mo", "Mo", "Mo", "Mo", "Mo", "Si", "Si", "Mo", "Mo", "Mo", "Mo", "Mo", "Mo", "Si", "Si", "Mo", "Mo", "Mo", "Mo", "Mo", "Mo", "Si", "Si"], "cartesian_positions_angstrom": [[0.002, 6.335, -12.712], [2.523, 0.796, -12.665], [3.747, 3.621, -12.32], [1.298, 3.618, -12.314], [2.519, 5.73, -11.148], [-0.0, 1.456, -10.907], [-0.0, 3.485, -10.726], [-0.002, 5.32, -10.384], [2.517, 1.688, -10.245], [2.523, 3.333, -9.774], [0.0, 6.936, -9.678], [2.517, 7.084, -9.634], [1.245, 5.163, -9.312], [3.789, 5.159, -9.31], [1.16, 1.756, -9.181], [3.876, 1.749, -9.181], [2.514, 3.574, -8.29], [-0.007, 0.06, -8.206], [1.24, 4.379, -8.188], [2.51, 0.115, -8.204], [3.788, 4.379, -8.182], [1.211, 0.929, -8.081], [3.809, 0.928, -8.08], [-0.004, 3.627, -7.995], [2.511, 6.217, -6.987], [-0.006, 6.207, -6.989], [2.516, 2.655, -6.958], [1.255, 5.336, -6.944], [3.769, 5.337, -6.938], [1.254, 1.797, -6.867], [0.001, 2.685, -6.883], [3.781, 1.799, -6.866], [-0.002, 7.118, -5.681], [2.511, 7.125, -5.68], [2.51, 3.572, -5.683], [1.254, 0.889, -5.653], [3.766, 4.46, -5.661], [3.773, 0.886, -5.65], [1.261, 4.462, -5.668], [-0.002, 3.58, -5.62], [0.001, 6.234, -4.415], [2.514, 6.23, -4.418], [3.776, 5.348, -4.404], [3.774, 1.779, -4.397], [2.514, 2.664, -4.412], [1.256, 1.776, -4.397], [1.256, 5.342, -4.406], [-0.003, 2.669, -4.39], [0.0, 0.0, -3.147], [3.777, 4.451, -3.147], [0.0, 3.561, -3.147], [3.777, 0.89, -3.147], [2.518, 0.0, -3.147], [1.259, 4.451, -3.147], [2.518, 3.561, -3.147], [1.259, 0.89, -3.147], [1.259, 1.78, -1.888], [0.0, 6.231, -1.888], [1.259, 5.341, -1.888], [0.0, 2.67, -1.888], [3.777, 1.78, -1.888], [2.518, 6.231, -1.888], [3.777, 5.341, -1.888], [2.518, 2.67, -1.888], [2.518, 3.561, -0.629], [1.259, 0.89, -0.629], [2.518, 0.0, -0.629], [1.259, 4.451, -0.629], [0.0, 3.561, -0.629], [3.777, 0.89, -0.629], [0.0, 0.0, -0.629], [3.777, 4.451, -0.629], [3.777, 5.341, 0.629], [2.518, 2.67, 0.629], [3.777, 1.78, 0.629], [2.518, 6.231, 0.629], [1.259, 5.341, 0.629], [0.0, 2.67, 0.629], [1.259, 1.78, 0.629], [0.0, 6.231, 0.629], [0.0, 0.0, 1.888], [3.777, 4.451, 1.888], [0.0, 3.561, 1.888], [3.777, 0.89, 1.888], [2.518, 0.0, 1.888], [1.259, 4.451, 1.888], [2.518, 3.561, 1.888], [1.259, 0.89, 1.888], [1.259, 1.78, 3.147], [0.0, 6.231, 3.147], [1.259, 5.341, 3.147], [0.0, 2.67, 3.147], [3.777, 1.78, 3.147], [2.518, 6.231, 3.147], [3.777, 5.341, 3.147], [2.518, 2.67, 3.147], [-0.002, 0.004, 4.387], [3.775, 0.896, 4.399], [1.256, 0.896, 4.398], [2.517, 3.562, 4.412], [1.264, 4.449, 4.41], [3.77, 4.45, 4.41], [2.515, 0.006, 4.413], [5.035, 3.572, 4.414], [5.033, 6.222, 5.623], [3.775, 1.791, 5.651], [1.252, 1.789, 5.65], [1.262, 5.34, 5.664], [2.512, 2.675, 5.68], [3.768, 5.342, 5.664], [2.514, 6.225, 5.684], [5.032, 2.684, 5.68], [3.775, 0.878, 6.864], [1.249, 0.878, 6.865], [5.03, 7.117, 6.881], [1.262, 4.456, 6.938], [3.767, 4.455, 6.935], [2.513, 0.021, 6.957], [2.514, 3.576, 6.99], [-0.003, 3.595, 6.991], [-0.005, 6.174, 7.991], [3.807, 1.747, 8.076], [1.217, 1.749, 8.078], [1.24, 5.423, 8.178], [3.786, 5.42, 8.174], [5.028, 2.61, 8.201], [2.514, 2.562, 8.203], [2.513, 6.221, 8.281], [1.158, 0.922, 9.176], [3.866, 0.925, 9.178], [1.241, 4.642, 9.306], [3.78, 4.647, 9.307], [2.511, 2.711, 9.634], [-0.008, 2.859, 9.677], [2.517, 6.467, 9.777], [2.511, 0.995, 10.242], [5.029, 4.472, 10.378], [-0.003, 6.31, 10.722], [-0.004, 1.215, 10.899], [2.513, 4.109, 11.118], [1.287, 6.205, 12.315], [3.74, 6.204, 12.313], [2.514, 1.902, 12.661], [-0.002, 3.487, 12.708], [-0.003, 1.014, 13.654], [2.514, 4.382, 13.744], [-0.003, 5.326, 14.557], [2.514, 0.12, 14.586], [1.249, 2.701, 15.386], [3.772, 2.703, 15.386], [-0.004, 0.026, 16.257], [2.514, 5.415, 16.271], [-0.004, 4.495, 17.096], [2.514, 0.934, 17.098], [-0.006, 1.842, 17.939], [2.513, 3.571, 17.927], [1.248, 6.284, 18.81], [3.772, 6.283, 18.809], [-0.006, 3.662, 19.639], [2.511, 1.746, 19.616], [-0.004, 0.855, 20.542], [2.51, 4.604, 20.44]]}, "structure_relaxed_in_r2scan": {"lattice_angstrom": [[5.035, 0.0, 0.0], [0.0, 7.121, 0.0], [-0.005, -0.887, 34.208]], "species": ["Mo", "Mo", "Mo", "Mo", "Mo", "Mo", "O", "Si", "Si", "O", "O", "O", "O", "O", "O", "O", "C", "C", "C", "C", "C", "C", "C", "C", "C", "C", "C", "C", "C", "C", "C", "C", "C", "C", "C", "C", "C", "C", "C", "C", "C", "C", "C", "C", "C", "C", "C", "C", "C", "C", "C", "C", "C", "C", "C", "C", "C", "C", "C", "C", "C", "C", "C", "C", "C", "C", "C", "C", "C", "C", "C", "C", "C", "C", "C", "C", "C", "C", "C", "C", "C", "C", "C", "C", "C", "C", "C", "C", "C", "C", "C", "C", "C", "C", "C", "C", "C", "C", "C", "C", "C", "C", "C", "C", "C", "C", "C", "C", "C", "C", "C", "C", "C", "C", "C", "C", "C", "C", "C", "C", "C", "C", "C", "C", "C", "C", "C", "C", "O", "O", "O", "O", "O", "O", "O", "Si", "Si", "O", "Mo", "Mo", "Mo", "Mo", "Mo", "Mo", "Si", "Si", "Mo", "Mo", "Mo", "Mo", "Mo", "Mo", "Si", "Si", "Mo", "Mo", "Mo", "Mo", "Mo", "Mo", "Si", "Si"], "cartesian_positions_angstrom": [[0.004, 6.318, -12.713], [2.521, 0.821, -12.66], [3.742, 3.636, -12.287], [1.3, 3.636, -12.287], [2.521, 5.725, -11.202], [0.004, 1.498, -10.932], [0.004, 3.51, -10.702], [0.004, 5.368, -10.353], [2.522, 1.673, -10.25], [2.517, 3.328, -9.756], [0.005, 6.958, -9.637], [2.522, 7.076, -9.608], [1.249, 5.17, -9.28], [3.796, 5.172, -9.28], [1.175, 1.771, -9.171], [3.869, 1.767, -9.173], [2.52, 3.571, -8.277], [0.003, 0.076, -8.2], [1.25, 4.382, -8.168], [2.52, 0.111, -8.206], [3.79, 4.382, -8.17], [1.229, 0.933, -8.082], [3.813, 0.932, -8.082], [0.002, 3.601, -8.014], [2.52, 6.216, -6.995], [0.001, 6.203, -6.993], [2.519, 2.655, -6.957], [1.265, 5.338, -6.936], [3.773, 5.336, -6.936], [1.255, 1.802, -6.871], [0.001, 2.681, -6.878], [3.783, 1.8, -6.87], [0.002, 7.12, -5.687], [2.517, 7.119, -5.685], [2.52, 3.57, -5.682], [1.262, 0.889, -5.656], [3.777, 4.456, -5.665], [3.774, 0.887, -5.654], [1.263, 4.456, -5.668], [0.002, 3.572, -5.629], [0.002, 6.227, -4.419], [2.52, 6.232, -4.414], [3.773, 5.343, -4.409], [3.777, 1.775, -4.398], [2.519, 2.666, -4.412], [1.26, 1.777, -4.398], [1.266, 5.342, -4.412], [-0.0, 2.671, -4.392], [0.0, 0.0, -3.147], [3.777, 4.451, -3.147], [0.0, 3.561, -3.147], [3.777, 0.89, -3.147], [2.518, 0.0, -3.147], [1.259, 4.451, -3.147], [2.518, 3.561, -3.147], [1.259, 0.89, -3.147], [1.259, 1.78, -1.888], [0.0, 6.231, -1.888], [1.259, 5.341, -1.888], [0.0, 2.67, -1.888], [3.777, 1.78, -1.888], [2.518, 6.231, -1.888], [3.777, 5.341, -1.888], [2.518, 2.67, -1.888], [2.518, 3.561, -0.629], [1.259, 0.89, -0.629], [2.518, 0.0, -0.629], [1.259, 4.451, -0.629], [0.0, 3.561, -0.629], [3.777, 0.89, -0.629], [0.0, 0.0, -0.629], [3.777, 4.451, -0.629], [3.777, 5.341, 0.629], [2.518, 2.67, 0.629], [3.777, 1.78, 0.629], [2.518, 6.231, 0.629], [1.259, 5.341, 0.629], [0.0, 2.67, 0.629], [1.259, 1.78, 0.629], [0.0, 6.231, 0.629], [0.0, 0.0, 1.888], [3.777, 4.451, 1.888], [0.0, 3.561, 1.888], [3.777, 0.89, 1.888], [2.518, 0.0, 1.888], [1.259, 4.451, 1.888], [2.518, 3.561, 1.888], [1.259, 0.89, 1.888], [1.259, 1.78, 3.147], [0.0, 6.231, 3.147], [1.259, 5.341, 3.147], [0.0, 2.67, 3.147], [3.777, 1.78, 3.147], [2.518, 6.231, 3.147], [3.777, 5.341, 3.147], [2.518, 2.67, 3.147], [-0.001, -0.001, 4.391], [3.776, 0.894, 4.398], [1.259, 0.893, 4.398], [2.519, 3.56, 4.416], [1.265, 4.449, 4.411], [3.775, 4.448, 4.408], [2.518, 0.002, 4.415], [5.038, 3.562, 4.421], [5.037, 6.222, 5.631], [3.771, 1.782, 5.653], [1.262, 1.778, 5.655], [1.263, 5.333, 5.669], [2.515, 2.673, 5.688], [3.776, 5.332, 5.667], [2.52, 6.221, 5.687], [5.037, 2.669, 5.689], [3.782, 0.872, 6.87], [1.254, 0.869, 6.873], [5.035, 7.111, 6.883], [1.264, 4.457, 6.944], [3.775, 4.46, 6.945], [2.519, 0.015, 6.962], [2.521, 3.579, 6.996], [0.0, 3.588, 6.995], [0.0, 6.198, 8.025], [3.811, 1.742, 8.079], [1.226, 1.741, 8.081], [1.244, 5.412, 8.179], [3.791, 5.414, 8.18], [5.036, 2.597, 8.206], [2.518, 2.562, 8.206], [2.517, 6.221, 8.283], [1.168, 0.908, 9.174], [3.867, 0.911, 9.174], [1.244, 4.62, 9.289], [3.792, 4.621, 9.289], [2.517, 2.717, 9.609], [-0.0, 2.838, 9.643], [2.513, 6.464, 9.764], [2.517, 1.002, 10.253], [5.036, 4.424, 10.362], [-0.001, 6.286, 10.707], [-0.0, 1.176, 10.933], [2.517, 4.083, 11.202], [1.297, 6.166, 12.291], [3.737, 6.166, 12.29], [2.517, 1.861, 12.663], [-0.001, 3.481, 12.716], [-0.001, 1.024, 13.647], [2.517, 4.344, 13.812], [-0.001, 5.29, 14.572], [2.517, 0.077, 14.595], [1.249, 2.657, 15.433], [3.785, 2.657, 15.433], [-0.001, 0.009, 16.25], [2.517, 5.376, 16.273], [-0.001, 4.459, 17.105], [2.517, 0.898, 17.105], [-0.001, 1.787, 17.961], [2.517, 3.542, 17.937], [1.249, 6.261, 18.778], [3.785, 6.261, 18.778], [-0.001, 3.627, 19.638], [2.517, 1.72, 19.616], [-0.001, 0.769, 20.564], [2.517, 4.57, 20.397]]}}], "notes_on_the_results": {"notes": ["in cell 1 some or most of the terminating atoms have left the carbon, so the face is no longer as it's named", "the search could add or remove atoms at the chemical potentials given, as if from a reservoir, and the interface energy includes what that gained; had the two crystals been their only source, with pure elements left over, the same cells would give −1.86 J/m², or less if those elements reacted in turn"]}, "run_times": ["structure search with the learned potential PET-MAD (162 atoms): 1,335 s on 16 vCPUs (AMD EPYC).", "r²SCAN relaxation in our DFT code (162 atoms): 256 s on 16 vCPUs (AMD EPYC).", "r²SCAN single point in our DFT code (162 atoms): 307 s on 16 vCPUs (AMD EPYC)."]}